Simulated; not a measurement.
{"formula": "TiV5Mn4", "space_group": "P4/mmm", "property": "electric field gradients and quadrupole couplings", "method": {"name": "r²SCAN", "program": "dft", "known_error": "In our tests on 74 crystals, none a known magnet or with a U, 83 quadrupole couplings lay typically 10% from the measured ones, but small ones can be far off, and in four salts with nearly degenerate d orbitals Fe's Mössbauer splittings were mostly 1.6 to 3 times too large."}, "notes": ["The gradients are for atoms at rest. Vzz is the tensor's principal value of largest size. A coupling is the size of eQVzz/h, for the isotope's tabulated quadrupole moment Q (Stone, IAEA, INDC(NDS)-0833, 2021). A site's number counts its element's sites in the structure's order.", "The gradients are those of the magnetic state, whose order, uneven filling of the orbitals or slight distortion can give a site a gradient or an asymmetry that the structure's symmetry forbids. Where it makes a site's atoms differ, the largest is given. An NQR line leaves out the hyperfine field of that order, which would split it.", "The remaining notes are on the crystal's structure and ground state.", "r²SCAN can give a metal moments that are too large, or that the real one lacks, and can choose the wrong order.", "r²SCAN's large moments on V made several metals' volumes over 5% too large in our tests."], "caution": "Some of these results are doubtful; see the notes after them.", "structure": {"cell": {"a": 3.004, "c": 15.199}, "sites": [["Ti", "1a", 0, 0, 0], ["V", "1d", 0.5, 0.5, 0.5], ["V", "2h", 0.5, 0.5, 0.1121], ["V", "2h", 0.5, 0.5, 0.3057], ["Mn", "2g", 0, 0, 0.2075], ["Mn", "2g", 0, 0, 0.4026]], "relaxed_in": "r²SCAN", "starting_structure": "a calculated one from the Alexandria database"}, "values": {"sites": {"Ti": {"Vzz_1e21_V_per_m2": 1.98, "asymmetry": 0.0, "isotope": "49Ti", "quadrupole_coupling_size_MHz": 11.8, "highest_NQR_line_MHz": 2.53}, "V1": {"Vzz_1e21_V_per_m2": 0.02}, "V2": {"Vzz_1e21_V_per_m2": 0.54, "asymmetry": 0.0, "Vzz_axis": "along c", "isotope": "51V", "quadrupole_coupling_size_MHz": 0.68, "highest_NQR_line_MHz": 0.146}, "V3": {"Vzz_1e21_V_per_m2": 0.07, "asymmetry": 0.0, "Vzz_axis": "along c", "isotope": "51V", "quadrupole_coupling_size_MHz": 0.087, "highest_NQR_line_MHz": 0.019}, "Mn1": {"Vzz_1e21_V_per_m2": -0.75, "asymmetry": 0.0, "isotope": "55Mn", "quadrupole_coupling_size_MHz": 6.0, "highest_NQR_line_MHz": 1.8}, "Mn2": {"Vzz_1e21_V_per_m2": -0.39, "asymmetry": 0.0, "isotope": "55Mn", "quadrupole_coupling_size_MHz": 3.1, "highest_NQR_line_MHz": 0.929}}}, "ground_state": {"method": "r²SCAN", "program": "dft", "energy_above_hull_meV_per_atom": 25, "magnetic_order": "ferrimagnetic"}, "notes_on_the_results": {"notes": ["By Löwdin's projections, V1's d orbitals hold 3.93 electrons, and dxy + dx²−y² − (dxz + dyz)/2 − dz² is 0.00, with z along the axis of Vzz; V2's d orbitals hold 3.96 electrons, and dxy + dx²−y² − (dxz + dyz)/2 − dz² is −0.01, with z along the axis of Vzz; V3's d orbitals hold 3.93 electrons, and dxy + dx²−y² − (dxz + dyz)/2 − dz² is +0.01, with z along the axis of Vzz. These counts move charge from anions to cations, so they compare only between sites with like neighbours, and to about 0.03 electron. A positive imbalance makes Vzz more positive, but uneven p orbitals, which aren't counted, often outweigh it.", "At Ti, Mn1 and Mn2, a coarser mesh of k-points may change the gradient by up to a quarter, or by 0.04 × 10²¹ V/m² where it is small.", "At V1 the asymmetry comes out as 0.00, with Vzz along c, and 51V's coupling and highest NQR line as 0.02 and 0.004 MHz. Only Vzz is given as a value, and it shows only that the gradient is near zero, since in a metal so small a one may be mostly the k-mesh's noise."]}, "run_times": {"this_property": ["r²SCAN single point with electric field gradients, 2 runs (10 atoms, spin-polarised): 53 s (1,350 k-points) and 73 s (2,888 k-points) on 16 vCPUs (AMD EPYC).", "r²SCAN single point (10 atoms, 676 k-points, spin-polarised): 34 s on 16 vCPUs (AMD EPYC).", "Together these used 43 vCPU-minutes."]}}